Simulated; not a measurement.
{"formula": "Ca2GaRuO6", "space_group": "P2_1/c", "property": "effective masses", "method": {"name": "r²SCAN without spin–orbit coupling or phonons, as the bare bands' conductivity masses, averaged over each edge's carriers at 300 K", "program": "The DFT code and BoltzTraP2 26.3.1", "known_error": "We have no test on magnets, whose masses depend strongly on the functional."}, "notes": ["A carrier's mass is the harmonic mean over directions.", "The distance to the next band is the least at one k-point, among the states within 0.1 eV of the edge.", "The masses are averaged over magnetic domains.", "The moments are held in their order, which a real crystal may have lost at 300 K. Another order, even of nearly the same energy, can halve or double a heavy mass.", "The remaining notes are on the crystal's structure and ground state.", "r²SCAN can choose the wrong magnetic order, or give one to a crystal that really has none."], "caution": "Some of these results are doubtful; see the notes after them.", "structure": {"cell": {"a": 5.35, "b": 5.465, "c": 9.299, "beta": 125.12}, "sites": [["Ca", "4e", 0.2605, 0.0502, 0.7491], ["Ga", "2a", 0, 0, 0], ["Ru", "2d", 0.5, 0, 0.5], ["O", "4e", 0.1662, 0.0219, 0.2511], ["O", "4e", 0.2498, 0.7047, 0.0436], ["O", "4e", 0.3425, 0.2083, 0.0447]], "relaxed_in": "r²SCAN", "starting_structure": "a calculated one from the Alexandria database"}, "values": {"electron_mass_mₑ": 2.3, "electron_masses_by_direction_mₑ": {"at 17° from the normal to the ab plane": 1.4, "along b": 3.0, "at 17° from a": 3.5}, "electron_density_of_states_mass_mₑ": 3.4, "effective_density_of_conduction_states_at_300_K_per_cm3": 1.6e+20, "distance_to_the_next_conduction_band_of_its_spin_eV": 0.04, "hole_mass_mₑ": 2.3, "hole_masses_by_direction_mₑ": {"at 7° from the normal to the ab plane": 1.9, "along b": 2.4, "at 7° from a": 2.9}, "hole_density_of_states_mass_mₑ": 2.2, "effective_density_of_valence_states_at_300_K_per_cm3": 8.4e+19, "distance_to_the_next_valence_band_of_its_spin_eV": 0.17}, "ground_state": {"method": "r²SCAN", "program": "dft", "energy_above_hull_meV_per_atom": 0, "magnetic_order": "antiferromagnetic"}, "notes_on_the_results": {"notes": ["The gap of these bands, 1.08 eV, is well under HSE06's, 2.35, so their edges may be other states than the real ones, or have other shapes.", "The magnetic cell is twice as large as the crystal's primitive cell. That folds the bands, so the next band can be the same one, brought from another wavevector.", "The remaining notes are on the crystal's structure and ground state.", "Without a U, the gap in r²SCAN of a compound with moments on an open d shell can be several times too narrow.", "The ground state leaves out spin–orbit coupling, which is strong on Ru, and can change or remove the moments, and with them the order and any gap."]}, "run_times": {"this_property": ["r²SCAN single point with band energies, 5 runs (40 atoms, 96 k-points, spin-polarised): from 88 s (bands at 68 k-points) to 3.5 min (bands at 269 k-points) on 16 vCPUs (AMD EPYC), summing to 13 min.", "BoltzTraP2, band interpolation and Boltzmann transport (40 atoms, 24 bands, 599 irreducible k-points): 11 s on 4 vCPUs (Intel Xeon).", "Together these used 3.5 vCPU-hours."]}}